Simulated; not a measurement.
{"formula": "ZnGa2Cl6", "space_group": "C2/c", "property": "Bader charges", "method": {"name": "r²SCAN+rVV10, with Bader's analysis of the density", "program": "our DFT code", "known_error": "In our tests on over 100 crystals, our DFT code's and VASP's mean charges of an element differed by 0.01 e in the median, and by about 0.3 e at most, in perchlorates, where our DFT code's match a calculation with all the electrons."}, "notes": ["A Bader charge is not an oxidation state: in a salt it's usually smaller, and in an alloy it also counts how the atoms share the space.", "Our own script averages the atoms' charges, and gives any maximum of the density on a bond between two like atoms of a non-metal or metalloid to those atoms.", "The remaining notes are on the crystal's structure and ground state.", "The gap of a halide in r²SCAN+rVV10 is typically 25 to 35% too narrow, by our tests."], "caution": "The crystal's structure or ground state is in some doubt; see the notes after the results.", "values": {"mean_charges_e": {"Zn": 1.18, "Ga": 1.13, "Cl": -0.57}, "mean_basin_volumes_Å3": {"Zn": 12.3, "Ga": 15.3, "Cl": 31.4}}, "structure": {"cell": {"a": 13.966, "b": 11.16, "c": 6.182, "beta": 103.27}, "sites": [["Zn", "4e", 0, 0.0096, 0.25], ["Ga", "8f", 0.0876, 0.4169, 0.2662], ["Cl", "8f", 0.0944, 0.0984, 0.5603], ["Cl", "8f", 0.1674, 0.4247, 0.6368], ["Cl", "8f", 0.1441, 0.2657, 0.1201]], "relaxed_in": "r²SCAN+rVV10", "starting_structure": "a calculated one from the Alexandria database"}, "ground_state": {"method": "r²SCAN+rVV10", "program": "our DFT code", "energy_above_hull_meV_per_atom": 36, "magnetic_order": "none"}, "notes_on_the_results": {"notes": ["The remaining notes are on the crystal's structure and ground state.", "The crystal's relaxation moved far from the starting structure."]}, "run_times": {"this_property": ["Our DFT code, r²SCAN+rVV10 single point with Bader charges (18 atoms, 90 k-points): 29 s on 16 vCPUs (Intel Xeon)."]}}